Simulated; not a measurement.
{"formula": "Sr3Cu2Fe2O5Se2", "space_group": "I4/mmm", "property": "magnetic ordering temperature, exchange couplings and magnons", "method": {"name": "r²SCAN fit to collinear orders' energies, with a classical Monte Carlo", "program": "The DFT code and UppASD 6.0.2", "known_error": "On insulators in our tests, it came within a quarter of the measured ordering temperature for 8 of 17, and was mostly too high."}, "notes": ["The couplings are from the energies of collinear orders, with the relaxed crystal held. 13 runs were made, in cells of up to 28 atoms. The k-meshes have 48 to 128 points.", "The Curie–Weiss temperature is much rougher than an ordering temperature, and can have the wrong sign where couplings compete.", "A coupling's neighbours are the number of such pairs that an atom of its first site has, on average.", "With the same couplings, quantum spins S would have mean-field and Curie–Weiss temperatures (S + 1)/S times as large as these classical ones.", "For Cr, Mn, Fe and Ni, r²SCAN's couplings are about 1.2 to 2.2 times too strong (judging by Alaei et al., arXiv:2504.15764). Classical spins order too low, which partly hides that in the temperature.", "The remaining notes are on the crystal's structure and ground state.", "r²SCAN can choose the wrong magnetic order, or give one to a crystal that really has none."], "caution": "Some of these results are doubtful; see the notes after them.", "values": {"neel_temperature_K": 653, "mean_field_temperature_K": 1400, "curie_weiss_temperature_K": -1500, "model_keeps_the_order": true, "magnon_bandwidth_meV": 150, "fastest_magnon_speed_km_per_s": 53, "mean_spins_with_what_they_induce_μB": {"Fe": 4.7}, "chief_couplings": [{"pair": "Fe–Fe", "distance_Å": 3.74, "neighbours": 1, "spins": "opposed", "J_meV": -129.8}, {"pair": "Fe–Fe", "distance_Å": 3.94, "neighbours": 4, "spins": "opposed", "J_meV": -61.3}, {"pair": "Fe–Fe", "distance_Å": 5.43, "neighbours": 4, "spins": "parallel", "J_meV": -3.4}]}, "structure": {"cell": {"a": 3.943, "c": 27.144}, "sites": [["Sr", "2a", 0, 0, 0], ["Sr", "4e", 0, 0, 0.1367], ["Cu", "4d", 0, 0.5, 0.25], ["Fe", "4e", 0, 0, 0.4311], ["O", "2b", 0, 0, 0.5], ["O", "8g", 0, 0.5, 0.0783], ["Se", "4e", 0, 0, 0.3064]], "relaxed_in": "r²SCAN", "starting_structure": "a calculated one from the Materials Project"}, "ground_state": {"method": "r²SCAN", "program": "dft", "energy_above_hull_meV_per_atom": 0, "magnetic_order": "antiferromagnetic"}, "notes_on_the_results": {"notes": ["They are fitted to E = −Σ J e·e over pairs of unit vectors, so a positive J favours parallel spins. There are 6 couplings, out to 10.2 Å, which take in those of longer bonds. Of the couplings, 3 are too small to tell from none, and taken as none. The fit misses the energies by 2.8 meV per spin, where those energies span 380 meV per spin.", "All of one atom's couplings add up to: Fe +361 meV. In such a sum each counts as positive where it favours this order. In the model, parallel spins lie 375 meV per spin above this order, with the structure held.", "In the model this order is stable against every small turn, so no spiral, canting or other order lies lower.", "Its layers or chains are hardly coupled, or their couplings cancel, and a lone layer or chain of such spins never quite orders. So the Monte Carlo's figure is only an estimate: the temperature at which the order spreads across the finite sample that was simulated, or across one of its layers. Whether and where the real crystal orders would depend on its anisotropy and on quantum fluctuations, which are left out.", "The magnons are from linear spin-wave theory without anisotropy. The long waves' speed in the slowest direction couldn't be settled.", "The remaining notes are on the crystal's structure and ground state.", "Without a U, the gap in r²SCAN of a compound with moments on an open d shell can be several times too narrow."]}, "run_times": {"this_property": ["r²SCAN single point, 11 runs (28 atoms, spin-polarised): from 13 s (64 k-points) to 71 s (48 k-points) on 16 vCPUs, summing to 6.3 min.", "r²SCAN single point, 2 runs (14 atoms, 128 k-points, spin-polarised): 53 to 70 s each on 4 vCPUs (Intel Xeon).", "UppASD, classical Heisenberg Monte Carlo temperature scan with the model's ground state and spin waves (4 spins and 18 couplings per cell, supercells of some thousands of spins): 32 s on 16 vCPUs (AMD EPYC).", "Together these used 2.0 vCPU-hours."]}}